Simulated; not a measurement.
{"formula": "BaSnSi3O9", "space_group": "P-6c2", "property": "point defect", "of": {"defect": "P on Si's site"}, "method": {"name": "HSE06 supercell at one k-point, with the atoms held where r²SCAN left them after a search in PBEsol, and corrected for its size", "program": "VASP 6.6.1, with our DFT code for the band gap and the permittivities, and pydefect 0.10.1 for the correction", "known_error": "Twenty donors' levels were 0.13 eV from measured ones on average, but the eight deeper than 0.1 eV were 0.3 off and the worst 1.2."}, "notes": ["Charges from +1 to −1 were calculated, in a supercell of 84 atoms whose images lie 9.9 Å apart. There, at one mean-value k-point, away from Γ, VASP relaxed eleven defect structures with PBEsol, and then, with r²SCAN, the best at each charge that the defect held. A relaxation stops, often at its first step in the second functional, once it is predicted to gain under 4 meV more in the first or 8 meV in the second, and that gain is counted. One that runs out of steps may have up to 50 meV left. The size correction (after Kumagai and Oba) uses a static permittivity of 7.2 to 8.1 by axis.", "VASP then ran HSE06 on three of the defect's structures and on the perfect cell, with the atoms held. Those are the states that were stable in r²SCAN or might become so, and the hybrid hasn't tested any other charge. The valence-band top is the perfect cell's highest level, moved by r²SCAN's step from its k-point to the true top, and the gap of 5.8 eV is HSE06's by our DFT code. These values leave out spin–orbit coupling, which hardly changes the ground state's gap.", "Only the nearest neighbours are listed, so longer bonds may be left out.", "The remaining notes are on the crystal's structure and ground state.", "The gap in r²SCAN is typically 20 to 30% too narrow, by our tests."], "caution": "Some of these results are doubtful; see the notes after them.", "structure": {"cell": {"a": 6.753, "c": 9.888}, "sites": [["Ba", "2a", 0, 0, 0], ["Sn", "2c", "1/3", "2/3", 0], ["Si", "6k", 0.4479, 0.0503, 0.25], ["O", "6k", 0.4173, 0.2774, 0.25], ["O", "12l", 0.0873, 0.41, 0.1144]], "relaxed_in": "r²SCAN", "starting_structure": "a measured one from the Crystallography Open Database"}, "values": {"host_band_gap_eV": 5.8, "stable_charges": null, "transition_levels": [{"charges": "+1/-1", "above_valence_band_eV": null, "below_conduction_band_eV": null}]}, "ground_state": {"method": "r²SCAN", "program": "our DFT code", "energy_above_hull_meV_per_atom": 0, "magnetic_order": "none"}, "notes_on_the_results": {"notes": ["As the Fermi level rises through the gap, the defect's charge seems to go from +1 to −1. (+1/−1) isn't settled: at a charge of 0, the study in r²SCAN, with self-interaction taken out, traps its electron, and the hybrid binds it less than that study does, and by under 0.6 eV if at all, on a structure from that study. Whatever that state's energy, the charges +1 and −1 cross 5.01 eV above the valence-band top and 0.79 eV below the conduction-band bottom, so the donor level is at least that deep. The charge of −1 may not be stable at all, since the state at a charge of 0 may lie lower.", "Counting from the valence-band top, the study from r²SCAN's energies, in the same gap, has (+1/0) at 4.55 eV; (0/−1) unsettled at 5.52 eV. That study's energy at a charge of 0 isn't plain r²SCAN's, whose self-interaction tends to spread a carrier. The trapped electron's energy is taken from its orbital, as calculated in the same structure without that carrier. Not all of that study's levels are settled.", "At a charge of +1, it has 4 O at 1.52 to 1.57 Å, where Si had 4 O at 1.61 to 1.65 Å. At a charge of −1, it has 4 O at 1.48 to 1.57 Å, where Si had 4 O at 1.61 to 1.65 Å, and lies 0.3 Å off the site, and one O atom has moved 0.9 Å off its site.", "With self-interaction taken out, the study in r²SCAN traps an electron 1.25 eV from the conduction-band bottom, at a charge of 0. Methods can differ by half an eV or more on such a carrier, even on one structure.", "These further numbers aren't settled. A state at a charge of 0 isn't counted, since a carrier is bound less than in r²SCAN with its self-interaction taken out. If it is counted, then by HSE06's own states, at +1, 0 and −1, the metastable (+1/0) lies 0.46 eV below the conduction-band bottom.", "HSE06 often makes so wide a gap too narrow, by a few tenths of an eV or, in the widest, by over 2 eV, so levels may lie further from one edge or both than is given, and one just inside the true gap may be missed."]}, "run_times": {"this_property": ["Our DFT code, r²SCAN single point (28 atoms, 48 k-points): 6 s on 16 vCPUs (AMD EPYC).", "Our DFT code, HSE06 single point with band energies (28 atoms, 18 k-points, bands at 1 k-point): 85 s on 16 vCPUs (AMD EPYC).", "Our DFT code, r²SCAN single point with band energies (28 atoms, 75 k-points, bands at 4 k-points): 21 s on 4 vCPUs (AMD EPYC).", "Our DFT code, r²SCAN DFPT Γ-point phonons, permittivity and Born charges with their ground state (28 atoms, 48 k-points, further k-points of its own for the field's response): 3.0 min on 4 vCPUs (AMD EPYC 9R45).", "pydefect, finite-size charge corrections, 16 runs: 2 to 4 s each on 4 vCPUs (AMD EPYC), summing to 49 s.", "Its runs, timed or not, include those on the perfect crystal, and the semilocal search for the defect's structures."]}}